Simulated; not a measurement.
{"formula": "CoNi14Rh", "space_group": "Amm2", "property": "plasma frequency and Fermi velocity", "method": {"name": "r²SCAN", "program": "The DFT code and BoltzTraP2 26.3.1", "known_error": "In our tests on 28 metals, its plasma frequencies missed the measured ones by 13% in the median and were mostly too high, most of all in the magnets Fe and FeSn, at 1.7 and 2.6 times the measured."}, "notes": ["BoltzTraP2 interpolated the bands from 3645 irreducible k-points. The sums over the Fermi surface are at 300 K, without spin–orbit coupling. The plasma frequency is Drude's, unscreened. All electrons are taken to have one mean free path λ, which isn't calculated. Correlations that make electrons heavier are left out.", "These are the figures of the magnetic order that is given, and can change much with that order.", "The remaining notes are on the crystal's structure and ground state.", "r²SCAN puts the magnetic metals Cr, Fe and Co too low in energy beside many of their compounds, so one that has been made can seem unstable, most of all where that element is among its competing phases.", "r²SCAN can give a metal moments that are too large, or that the real one lacks, and can choose the wrong order."], "caution": "The crystal's structure or ground state is in some doubt; see the notes after the results.", "structure": {"cell": {"a": 8.115, "b": 4.954, "c": 8.614}, "sites": [["Co", "2a", 0, 0, 0], ["Ni", "2b", 0.5, 0, 0.1678], ["Ni", "2b", 0.5, 0, 0.6688], ["Ni", "4c", 0.249, 0, 0.8343], ["Ni", "4c", 0.2539, 0, 0.3326], ["Ni", "4d", 0, 0.2488, 0.2481], ["Ni", "4e", 0.5, 0.2495, 0.9175], ["Ni", "8f", 0.2529, 0.247, 0.0843], ["Rh", "2a", 0, 0, 0.4983]], "relaxed_in": "r²SCAN", "starting_structure": "a calculated one from the Alexandria database"}, "values": {"plasma_frequency_eV": 5.3, "rms_fermi_velocity_1e5_m_per_s": 3.24, "resistivity_times_mean_free_path_1e-16_ohm_m2": 7.83, "lowest_plasma_frequency_eV": 4.87, "highest_plasma_frequency_eV": 5.51, "resistivity_times_mean_free_path_along_best_axis_1e-16_ohm_m2": 6.85, "resistivity_times_mean_free_path_along_worst_axis_1e-16_ohm_m2": 9.9, "spin_polarisation_of_current_percent": 50}, "ground_state": {"method": "r²SCAN", "program": "dft", "energy_above_hull_meV_per_atom": 23, "magnetic_order": "ferromagnetic"}, "notes_on_the_results": {"notes": ["The plasma frequency is 5.51 eV along b, 5.49 along c and 4.87 along a, with a root mean square of 5.30.", "The resistivity times λ is 6.85 × 10⁻¹⁶ Ω m² along b, 7.34 along c and 9.90 along a, with a harmonic mean of 7.83.", "The mean plasma frequency is 4.59 eV for the majority spin and 2.64 eV for the minority spin, which add in squares. In these sums the two spins have 0.15 and 0.96 states per eV and atom, with root-mean-square velocities of 7.71 and 1.74 × 10⁵ m/s. With one relaxation time, the current's spin polarisation is 50%, in favour of the majority spin.", "The remaining notes are on the crystal's structure and ground state.", "The ground state leaves out spin–orbit coupling, which is strong on Rh, and can change or remove the moments, and with them the order and any gap."]}, "run_times": {"this_property": ["r²SCAN single point with band energies, 34 runs (16 atoms, 1,296 k-points, spin-polarised): from 3.0 min to 11 min (both of those: bands at 243 k-points) on 16 vCPUs (Intel Xeon), summing to 3.2 h.", "BoltzTraP2, band interpolation and Boltzmann transport, 4 runs (16 atoms, 34 bands): from 30 s (90 irreducible k-points) to 63 s (1,379 irreducible k-points) on 4 vCPUs (AMD EPYC), summing to 3.0 min.", "BoltzTraP2, band interpolation and Boltzmann transport (16 atoms, 34 bands, 3,645 irreducible k-points): 88 s on 32 vCPUs (Intel Xeon).", "Together these used 53 vCPU-hours."]}}